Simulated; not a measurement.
{"formula": "ZrMo2", "space_group": "Fd-3m", "property": "relaxed structure and ground state", "method": {"name": "MS2", "program": "VASP 6.6.1", "in_general": "The crystal is relaxed with density functional theory in VASP, a plane-wave PAW code, using MS2, a meta-GGA functional, with spin. DFT starts from a learned potential's guess (PET-MAD or PET-OMat) where that lies near the starting structure, and from the starting structure too where the guess goes far. A few collinear magnetic orders are tried wherever a moment survives, and the relaxation keeps the starting symmetry unless such an order lowers it. All this is at 0 K, for perfectly ordered crystals, without zero-point energy, spin–orbit coupling, a Hubbard U or long-range dispersion forces. VASP gives the energies, forces and stresses, and our own optimiser moves the atoms and the cell, with the stress corrected for the finite cutoff. In our tests, runs on one structure settled in states up to 0.17 eV per atom apart, and volumes were up to 8% too small."}, "structure": {"origin_choice": 2, "cell": {"a": 7.566}, "sites": [["Zr", "8a", 0.125, 0.125, 0.125], ["Mo", "16d", 0.5, 0.5, 0.5]], "relaxed_in": "MS2", "starting_structure": "a measured one from the Crystallography Open Database", "before_relaxation": {"space_group": "Fd-3m", "origin_choice": 2, "cell": {"a": 7.587}, "sites": [["Zr", "8a", 0.125, 0.125, 0.125], ["Mo", "16d", 0.5, 0.5, 0.5]]}}, "values": {"volume_Å3_per_atom": 18.05, "density_g_per_cm3": 8.68, "formation_energy_eV_per_atom": -0.107, "band_gap_eV": 0.0, "magnetic_order": "none"}, "measured": ["Measured at an unlisted temperature: a = 7.587 Å (Rapp, Journal of the Less-Common Metals 21, 27, 1970; COD 1522745). The relaxed volume is 0.8% smaller."], "notes_on_the_results": {"notes": ["Relaxed ZrMo₂: space group Fd-3m, 6 atoms in the primitive cell, 18.05 Å³ per atom, 8.68 g/cm³", "Neighbours: Zr has 12 Mo at 3.14 Å and 4 Zr at 3.28 Å. Mo has 6 Mo at 2.67 Å and 6 Zr at 3.14 Å [icosahedron].", "Formation energy: −0.107 eV per atom, from hcp Zr (space group P6_3/mmc) and bcc Mo (space group Im-3m).", "Magnetism: no moments. No lower state came from starting with parallel spins.", "Band gap (MS2): none, so it is a metal. The density of states at the Fermi level, averaged over about 0.1 eV, is 0.52 per eV per atom."]}, "run_times": {"this_calculation": ["VASP, MS2 single point, 4 runs (6 atoms): from 63 s (6×6×6 k-mesh, light settings) to 2.6 min (6×6×6 k-mesh, spin-polarised, light settings) on 4 vCPUs (AMD EPYC), summing to 6.0 min.", "The learned potential PET-OMat, finite-difference Hessian to precondition DFT's relaxation (6 atoms): 7 s on 4 vCPUs (AMD EPYC).", "VASP, MS2 relaxation (6 atoms, 6×6×6 k-mesh, 3 steps): 2.5 min on 4 vCPUs (AMD EPYC).", "VASP, MS2 single point with band energies (6 atoms, 432 k-points, bands at 45 k-points): 4.0 min on 4 vCPUs (AMD EPYC).", "Together these used 51 vCPU-minutes."]}}